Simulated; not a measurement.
{"formula": "Ta6RhPt", "space_group": "Pm-3", "property": "orbital make-up of the electronic states", "method": {"name": "r²SCAN, with Löwdin's projections of the states", "program": "our DFT code", "known_error": "In our tests on 61 crystals, our DFT code and VASP agreed within 0.05 eV on a centre and 1 point on a share nine times in ten, but another choice of orbitals often changes a share by 10 to 60% of itself, and typically moves a centre by 0.1 eV, or by 0.3 for an early metal's d and 0.7 for a metal's p."}, "notes": ["Our DFT code projects the states on free atoms' orbitals, made orthogonal by Löwdin's method, and our own script averages over energy, so counts and shares are approximate.", "A shell's centre is the mean energy of the middle 80% of its filled states, over all its element's atoms, and its marks are the means around their 10% and 90% points. Its count includes its share of the bonds, so a formally empty shell has one too.", "Energies are from the Fermi level, and states are counted down to −12 eV, or −17 for Ta 5d. A shell may have gaps between its marks, so its centre is a mean and needn't be a level. Weight in a distant band can pull a mark far out, and the centre too.", "Densities of states are of both spins, and are converged to about 5%, except beside narrow peaks and in dips. Those at the Fermi level are averaged over about 0.1 eV, so beside a steep edge they take in its tail.", "The rest of the states lies in shells that aren't named, such as most elements' outer s, or in no orbital, as between the atoms. Most metals' empty p shells aren't projected on, so their neighbours' counts and shares take in part of that weight.", "These states are calculated without spin–orbit coupling, which would split Pt 5d and Ta 5d."], "values": {"filled_shells": {"Ta 5d": {"electrons_per_atom": 4.0, "centre_eV": -2.63, "lower_mark_eV": -5.3, "upper_mark_eV": -0.8}, "Rh 4d": {"electrons_per_atom": 8.1, "centre_eV": -3.51, "lower_mark_eV": -4.8, "upper_mark_eV": -1.6}, "Pt 5d": {"electrons_per_atom": 8.7, "centre_eV": -4.79, "lower_mark_eV": -5.8, "upper_mark_eV": -2.6}}, "states_at_the_fermi_level_per_eV_per_atom": 0.73, "mean_states_per_eV_per_atom_in_ranges_from_the_fermi_level": {"−1.5 to 0 eV": 0.65, "−0.3 to 0 eV": 0.42, "0 to 0.3 eV": 1.41, "0 to 1.5 eV": 0.89}, "shares_at_the_fermi_level_percent": {"Ta 5d": 74, "Rh 4d": 9, "Pt 5d": 8, "the rest": 9}, "states_at_the_fermi_level_per_eV_per_atom_of_its_element": {"Ta 5d": 0.72, "Rh 4d": 0.51, "Pt 5d": 0.46}}, "structure": {"cell": {"a": 5.15}, "sites": [["Ta", "6f", 0.2493, 0, 0.5], ["Rh", "1a", 0, 0, 0], ["Pt", "1b", 0.5, 0.5, 0.5]], "relaxed_in": "r²SCAN", "starting_structure": "a calculated one from the Open Quantum Materials Database"}, "ground_state": {"method": "r²SCAN", "program": "our DFT code", "energy_above_hull_meV_per_atom": 0, "magnetic_order": "none"}, "notes_on_the_results": {"notes": ["Within 1.5 eV of the Fermi level the density of states, per eV and atom and averaged over about 0.1 eV, is highest (1.58) at +0.20 eV. It stays above half of that from +0.03 to +0.47 eV. Within 1.5 eV of the Fermi level it is lowest (0.29) at the upper end of that range."]}, "run_times": {"this_property": ["Our DFT code, r²SCAN single point with density of states (8 atoms, 7×7×7 k-mesh, 13×13×13 k-mesh for the density of states): 28 s on 4 vCPUs (AMD EPYC)."]}}